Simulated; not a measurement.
{"formula": "Ce2AsON", "space_group": "P3m1", "property": "refractive index and optical absorption", "method": {"name": "r²SCAN by independent particles, moved to HSE06's gap, without excitons, local fields, phonons or spin–orbit coupling", "program": "dft", "known_error": "In our tests on 54 crystals with direct gaps over 1.2 eV, it missed the refractive index measured below the gap by 3% on average, while Abbe numbers were about a quarter too high, and absorption near the edge was often only half the measured."}, "notes": ["r²SCAN misplaces the f levels of Ce, so the transitions from or to them are unreliable.", "The onsets share the error of HSE06's gap. In our three tests on gaps that end in an empty f level, HSE06 without spin–orbit coupling lay 0 to 1.1 eV above the measured optical gap."], "values": {"refractive_index_at_long_wavelengths": 3.78, "electronic_permittivity": 14.3, "refractive_index_at_589_nm": 3.72, "refractive_index_at_589_nm_by_polarisation": {"across c": 3.68, "along c": 3.82}, "birefringence_at_long_wavelengths": 0.271, "birefringence_at_589_nm": 0.138, "abbe_number": null, "onset_of_direct_absorption_at_1_per_μm_eV": 1.15, "onset_above_band_gap_eV": 0.18, "onset_of_direct_absorption_at_10_per_μm_eV": 1.39, "direct_absorption_at_589_nm_per_μm": 49, "efficiency_of_an_ideal_solar_cell_0.5_μm_thick_by_direct_absorption_percent": 26.6}, "structure": {"cell": {"a": 3.939, "c": 6.884}, "sites": [["Ce", "1a", 0, 0, 0], ["Ce", "1b", "1/3", "2/3", 0.4242], ["As", "1c", "2/3", "1/3", 0.7096], ["O", "1a", 0, 0, 0.3422], ["N", "1b", "1/3", "2/3", 0.0954]], "relaxed_in": "r²SCAN", "starting_structure": "a calculated one, made by putting other elements into a structure from the Materials Project or the Crystallography Open Database and relaxing it with the learned potential PET-OMat"}, "ground_state": {"method": "r²SCAN", "program": "dft", "energy_above_hull_meV_per_atom": 0, "magnetic_order": "none"}, "notes_on_the_results": {"notes": ["Every transition is moved up by 0.47 eV, which makes the least direct gap 1.06 eV, as in HSE06. The band gap in HSE06 is 0.97 eV, and without phonons nothing is absorbed between the two.", "The transition across r²SCAN's least direct gap, at Γ, is forbidden or nearly so: its Kane energy 2|p|²/m is under 0.01 eV. No transition at that point up to 3.0 eV higher has a mean Kane energy of 1 eV.", "Some polarisation reaches 1 per μm at 1.13 eV, and at 1.32 eV all of them do, a spread of 0.19 eV. By axis, it is first reached at 1.13 eV across c and 1.32 eV along c.", "Up to 8 eV, the mean ε₂, smoothed by 0.1 eV, has peaks of 18 at 1.7 eV, 5.7 at 4.6 eV and 8.3 at 7.6 eV.", "Light of 589 nm lies above the direct gap, so the index there is the real part of a complex one, which we haven't tested and which can change fast with the wavelength. The mean index doesn't rise from 656 nm to 486, where it is 4.12 and 2.76, so it has no Abbe number.", "Sunlight (AM1.5G) offers 49.6 mA/cm² above the band gap of 0.97 eV, of which a film 500 nm thick on a mirror, with no reflection at its front, absorbs 42.3 by direct transitions. With only the radiative loss of a perfect absorber with that gap, a film's efficiency would be 26.6%.", "The remaining notes are on the crystal's structure and ground state.", "At its size, the gap in r²SCAN is typically 20 to 40% too narrow, by our tests, and can be under half the real one."]}, "run_times": {"this_property": ["HSE06 single point with band energies (5 atoms, 196 k-points, bands at 4 k-points): 52 s on 16 vCPUs (AMD EPYC).", "HSE06 single point (5 atoms, 196 k-points): 25 s on 16 vCPUs (AMD EPYC).", "r²SCAN single point with independent-particle optics (5 atoms, 375 k-points, 68 bands, k·p interpolation between the k-points): 34 s on 4 vCPUs (AMD EPYC).", "r²SCAN single point with independent-particle optics (5 atoms, 375 k-points, 1 k-point for the optics, 32 empty bands): 15 s on 4 vCPUs (AMD EPYC).", "Together these used 24 vCPU-minutes."]}}